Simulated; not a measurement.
{"material": "ScRh₃ on InP(001)", "family": "metallic compounds on III–V and II–VI semiconductors", "design": {"semiconductor": "InP", "face": "(001)", "contact": "ScRh3"}, "name": "ScRh₃ on InP(001)", "semiconductor": "InP", "semiconductor_face": "(001)", "contact": "ScRh3", "contact_structure": "relaxed from COD 2310176", "contact_space_group": "Pm-3m", "spin": "none, so any magnetic order is left out", "terminating_element": null, "segregated_element": null, "method": "Periodic cells of alternating semiconductor and contact, each with two interfaces and its own orientation of the contact, which takes the strain. The learned potential PET-MAD chose each cell's endings and arrangement. Our DFT code then relaxed all but the semiconductor's middle in r²SCAN (PAW, 480 eV). A barrier joins r²SCAN's Fermi level to the bulk's HSE06 band edges through the electrostatic potential in that middle, with spin–orbit coupling in the valence edge. It and the interface energy are means of the cell's two interfaces. The interface energy is against the bulk semiconductor and the strained contact, whose strain energy is the learned potential's, at the chemical potentials given, which are in the middle of any range that is left free, and against the pure element for any added atoms. That with no reservoir has each cell at the potentials that favour it least, of those that the two crystals allow. A relaxation has settled once its forces are under 0.12 eV/Å and the next step promises under 0.03 eV, or once they are under 0.35 eV/Å and two steps have gained under 0.03 eV.", "check_against_measurements": {"summary": "This method failed its comparison with measurements on such contacts. Against 47 published barriers of cleanly laid contacts on III–V crystals, nearly all pure metals and two on an antimony-covered face, it was 0.30 eV off (root mean square), and 0.19 eV too low on average. The difference between two contacts on one crystal was 0.22 eV off, which is worse than the 0.17 eV of predicting none, though the difference between two semiconductors under one metal did beat that. These compounds, the ordered alloys and interface energies are unchecked. So these values are this method's, and aren't known to be a real contact's.", "properties": {}}, "notes": ["every interface is clean and at 0 K; the search lets the outer 3 to 4 Å of each crystal mix, which for a reactive metal can take up most or all of the contact, as that may be only 11 Å thick", "the search is short and can miss the lowest arrangement, and the barriers have no image lowering or band bending", "the k-mesh is shifted to leave out the zone's centre, so states at a band's very edge aren't sampled; a negative barrier means that the Fermi level lies in the band, and its size is rough", "VASP supplied the band edges' small steps from the k-mesh to the true extrema, and the spin–orbit shift"], "caution": "Some of these results are doubtful; see the notes after them.", "electron_barrier_eV": 0.11, "hole_barrier_eV": 1.23, "hse06_band_gap_eV": 1.34, "interface_energy_J_per_m2": -0.6, "interface_energy_with_no_reservoir_J_per_m2": -0.04, "values_are": "means over the cells", "cells_without_a_result": 0, "barrier_standard_error_eV": 0.13, "barrier_standard_error_is": "from the difference between a cell's two interfaces", "chemical_potentials_against_the_elements_eV": {"In": -0.38, "P": -0.38, "Sc": -1.31, "Rh": -0.44}, "cells": [{"contact_face": "(110)", "contact_strains_percent": [1.7, -4.2], "area_angstrom2": 104.6, "formula": "In48P54Rh65Sc26", "electron_barrier_eV": 0.23, "hole_barrier_eV": 1.11, "interface_energy_J_per_m2": -0.51, "rough_electron_barriers_at_the_semiconductors_upper_and_lower_faces_from_the_field_in_its_middle_eV": [0.32, 0.13], "k_mesh": [4, 2, 1], "largest_force_eV_per_angstrom": 0.04, "relaxation_settled": true, "thickest_mixed_layer_angstrom": 3.1, "contact_atoms": 91, "contact_atoms_over_3.6_angstrom_from_the_semiconductors": 45, "structure_from_the_learned_potential": {"lattice_angstrom": [[4.174, 8.349, 0.0], [-8.349, 8.349, 0.0], [-1.465, 0.99, 37.451]], "species": ["Sc", "Sc", "Sc", "Rh", "Rh", "Rh", "Rh", "Sc", "Rh", "Sc", "Rh", "Rh", "Rh", "Rh", "Rh", "Rh", "Rh", "Rh", "Rh", "Rh", "Sc", "Sc", "Sc", "Sc", "Sc", "Rh", "P", "Rh", "P", "Rh", "Rh", "P", "P", "P", "P", "Rh", "Rh", "In", "Sc", "In", "In", "In", "In", "In", "P", "P", "P", "P", "P", "P", "In", "In", "In", "In", "In", "In", "P", "P", "P", "P", "P", "P", "In", "In", "In", "In", "In", "In", "P", "P", "P", "P", "P", "P", "In", "In", "In", "In", "In", "In", "P", "P", "P", "P", "P", "P", "In", "In", "In", "In", "In", "In", "P", "P", "P", "P", "P", "P", "In", "In", "In", "In", "In", "In", "P", "P", "P", "P", "P", "P", "In", "In", "In", "In", "In", "In", "P", "P", "P", "P", "P", "P", "In", "In", "In", "In", "In", "Sc", "In", "P", "P", "P", "Rh", "Rh", "Rh", "Sc", "P", "Rh", "Sc", "Sc", "P", "Sc", "P", "Rh", "Rh", "Rh", "Rh", "Rh", "Rh", "Rh", "Rh", "Rh", "Rh", "Rh", "Sc", "Sc", "Rh", "Sc", "Rh", "Rh", "Sc", "Rh", "Sc", "Rh", "Rh", "Rh", "Rh", "Rh", "Rh", "Rh", "Rh", "Rh", "Rh", "Sc", "Sc", "Sc", "Sc", "Sc", "Rh", "Rh", "Rh", "Rh", "Rh", "Rh", "Rh", "Rh", "Rh", "Rh", "Rh", "Rh", "Rh", "Rh", "Rh"], "cartesian_positions_angstrom": [[-1.858, 14.131, -15.98], [-5.254, 12.413, -15.979], [-0.27, 2.372, -15.938], [-1.53, 4.894, -15.951], [-7.298, 8.254, -15.936], [-0.595, 11.599, -15.928], [1.838, 6.537, -15.927], [-2.705, 7.432, -15.889], [-3.984, 9.939, -15.904], [0.593, 9.051, -15.86], [-4.172, 14.522, -14.647], [-2.91, 11.993, -14.595], [-6.29, 10.321, -14.551], [0.738, 4.452, -14.55], [-3.787, 5.353, -14.513], [2.936, 8.582, -14.519], [-1.721, 9.583, -14.485], [-2.522, 2.721, -14.45], [-0.415, 6.928, -14.431], [-4.944, 7.876, -14.442], [-1.62, 4.792, -13.27], [2.011, 6.317, -13.232], [-0.592, 11.654, -13.148], [-7.163, 8.232, -13.14], [-4.143, 10.073, -13.078], [-1.934, 14.143, -13.03], [-3.9, 13.083, -12.917], [-2.68, 7.45, -12.875], [-6.539, 11.795, -12.848], [0.594, 9.034, -12.739], [-0.229, 2.442, -12.525], [2.858, 8.731, -12.294], [-1.628, 9.374, -12.235], [-4.06, 5.76, -12.148], [-0.321, 6.844, -12.035], [-5.057, 7.866, -11.285], [-5.268, 12.774, -11.145], [1.769, 10.683, -10.801], [0.281, 4.52, -10.736], [-6.548, 10.076, -10.545], [-2.741, 14.252, -10.43], [2.692, 6.893, -10.295], [-3.102, 10.315, -10.234], [-2.424, 6.641, -10.23], [-2.046, 4.315, -9.087], [-6.167, 8.022, -9.009], [-6.27, 12.171, -8.934], [-2.128, 12.34, -8.908], [2.086, 8.799, -8.823], [-2.154, 8.507, -8.648], [0.053, 0.049, -7.462], [-0.009, 4.179, -7.403], [0.045, 8.398, -7.357], [-0.005, 12.493, -7.48], [-4.267, 8.28, -7.272], [-4.174, 12.479, -7.349], [0.023, 2.104, -5.927], [0.009, 6.268, -5.944], [0.019, 10.476, -5.903], [-4.177, 6.164, -5.901], [-4.199, 10.407, -5.868], [-4.189, 14.634, -5.967], [-6.262, 6.262, -4.428], [-6.262, 10.436, -4.428], [2.087, 6.262, -4.428], [-2.087, 2.087, -4.428], [-2.087, 6.262, -4.428], [-2.087, 10.436, -4.428], [-6.262, 8.349, -2.952], [2.087, 4.174, -2.952], [2.087, 8.349, -2.952], [-2.087, 4.174, -2.952], [-2.087, 8.349, -2.952], [-2.087, 12.524, -2.952], [0.0, 12.524, -1.476], [-4.174, 8.349, -1.476], [-4.174, 12.524, -1.476], [0.0, 0.0, -1.476], [0.0, 4.174, -1.476], [0.0, 8.349, -1.476], [-4.174, 6.262, 0.0], [-4.174, 10.436, 0.0], [-4.174, 14.611, 0.0], [0.0, 2.087, 0.0], [0.0, 6.262, 0.0], [0.0, 10.436, 0.0], [-2.087, 2.087, 1.476], [-2.087, 6.262, 1.476], [-2.087, 10.436, 1.476], [-2.087, 14.611, 1.476], [-6.262, 10.436, 1.476], [2.087, 6.262, 1.476], [-2.087, 4.174, 2.952], [-2.087, 8.349, 2.952], [-2.087, 12.524, 2.952], [-6.262, 8.349, 2.952], [2.087, 4.174, 2.952], [2.087, 8.349, 2.952], [0.0, 0.0, 4.428], [0.0, 4.174, 4.428], [0.0, 8.349, 4.428], [-4.174, 4.174, 4.428], [-4.174, 8.349, 4.428], [-4.174, 12.524, 4.428], [-0.044, 2.088, 5.908], [-0.047, 6.26, 5.922], [0.03, 10.419, 5.906], [-4.137, 6.253, 5.945], [-4.183, 10.451, 5.89], [-4.146, 14.614, 5.905], [-2.066, 14.665, 7.408], [-6.291, 10.44, 7.325], [2.082, 6.257, 7.288], [-2.098, 2.112, 7.435], [-2.083, 6.194, 7.513], [-2.076, 10.417, 7.324], [-6.209, 8.423, 8.84], [-2.117, 12.523, 8.804], [-2.087, 8.377, 8.879], [1.967, 4.209, 8.888], [-2.038, 4.092, 9.037], [2.171, 8.275, 8.96], [-4.2, 11.857, 10.15], [-0.086, 12.167, 10.307], [-0.048, 8.833, 10.34], [-4.16, 8.928, 10.332], [-8.146, 8.754, 10.521], [2.032, 6.176, 10.606], [-0.01, 3.362, 10.757], [-0.372, 5.829, 11.803], [-5.496, 6.86, 12.242], [-4.62, 13.434, 12.261], [0.018, 10.564, 12.37], [-3.558, 15.414, 12.56], [-4.051, 8.477, 12.923], [-2.956, 5.964, 12.904], [-1.957, 9.603, 12.972], [1.528, 4.995, 12.953], [-2.008, 12.545, 13.086], [-5.5, 10.869, 13.043], [-2.102, 3.269, 13.205], [0.345, 7.857, 13.281], [-0.275, 0.494, 13.748], [0.102, 2.776, 13.9], [-0.804, 5.478, 14.278], [-6.442, 8.817, 14.336], [2.652, 7.089, 14.418], [1.738, 9.719, 14.444], [-5.188, 6.312, 14.45], [-4.434, 12.92, 14.467], [-3.882, 3.918, 14.528], [-1.936, 7.963, 14.562], [-3.212, 10.556, 14.564], [-5.599, 10.871, 15.834], [1.516, 4.938, 15.801], [-0.794, 10.102, 15.821], [-2.095, 12.608, 15.84], [-3.349, 15.055, 15.859], [0.393, 7.542, 15.871], [-2.953, 5.918, 15.934], [-4.213, 8.407, 15.956], [-0.337, 0.848, 16.005], [-1.622, 3.416, 16.018], [0.62, 2.934, 17.396], [-1.889, 8.007, 17.303], [-4.449, 12.985, 17.236], [1.451, 9.628, 17.281], [-5.247, 6.322, 17.314], [-0.651, 5.493, 17.288], [-3.153, 10.504, 17.272], [2.676, 7.111, 17.244], [0.182, 12.152, 17.311], [-6.465, 8.816, 17.35], [0.388, 7.565, 18.695], [-2.129, 12.579, 18.678], [-0.457, 0.854, 18.772], [-2.946, 5.897, 18.711], [-5.41, 10.919, 18.72], [1.662, 5.065, 18.672], [-0.87, 10.072, 18.685], [-3.382, 15.063, 18.667], [-1.71, 3.367, 18.733], [-4.158, 8.412, 18.733], [-0.662, 5.465, 20.095], [-3.132, 10.493, 20.134], [2.678, 7.136, 20.073], [0.164, 12.136, 20.119], [-6.462, 8.835, 20.124], [-1.897, 7.982, 20.146], [-4.382, 13.001, 20.102], [1.404, 9.63, 20.114], [-5.246, 6.325, 20.088], [0.606, 2.974, 20.105]]}, "structure_relaxed_in_r2scan": {"lattice_angstrom": [[4.174, 8.349, 0.0], [-8.349, 8.349, 0.0], [-1.454, 1.015, 37.432]], "species": ["Sc", "Sc", "Sc", "Rh", "Rh", "Rh", "Rh", "Sc", "Rh", "Sc", "Rh", "Rh", "Rh", "Rh", "Rh", "Rh", "Rh", "Rh", "Rh", "Rh", "Sc", "Sc", "Sc", "Sc", "Sc", "Rh", "P", "Rh", "P", "Rh", "Rh", "P", "P", "P", "P", "Rh", "Rh", "In", "Sc", "In", "In", "In", "In", "In", "P", "P", "P", "P", "P", "P", "In", "In", "In", "In", "In", "In", "P", "P", "P", "P", "P", "P", "In", "In", "In", "In", "In", "In", "P", "P", "P", "P", "P", "P", "In", "In", "In", "In", "In", "In", "P", "P", "P", "P", "P", "P", "In", "In", "In", "In", "In", "In", "P", "P", "P", "P", "P", "P", "In", "In", "In", "In", "In", "In", "P", "P", "P", "P", "P", "P", "In", "In", "In", "In", "In", "In", "P", "P", "P", "P", "P", "P", "In", "In", "In", "In", "In", "Sc", "In", "P", "P", "P", "Rh", "Rh", "Rh", "Sc", "P", "Rh", "Sc", "Sc", "P", "Sc", "P", "Rh", "Rh", "Rh", "Rh", "Rh", "Rh", "Rh", "Rh", "Rh", "Rh", "Rh", "Sc", "Sc", "Rh", "Sc", "Rh", "Rh", "Sc", "Rh", "Sc", "Rh", "Rh", "Rh", "Rh", "Rh", "Rh", "Rh", "Rh", "Rh", "Rh", "Sc", "Sc", "Sc", "Sc", "Sc", "Rh", "Rh", "Rh", "Rh", "Rh", "Rh", "Rh", "Rh", "Rh", "Rh", "Rh", "Rh", "Rh", "Rh", "Rh"], "cartesian_positions_angstrom": [[-1.863, 14.121, -15.967], [-5.266, 12.375, -15.97], [-0.297, 2.343, -15.942], [-1.546, 4.861, -15.936], [-7.304, 8.234, -15.92], [-0.578, 11.575, -15.888], [1.827, 6.518, -15.91], [-2.709, 7.408, -15.878], [-4.017, 9.904, -15.874], [0.577, 9.032, -15.863], [-4.168, 14.489, -14.651], [-2.903, 11.971, -14.606], [-6.336, 10.29, -14.534], [0.726, 4.408, -14.551], [-3.785, 5.348, -14.509], [2.915, 8.55, -14.54], [-1.741, 9.562, -14.483], [-2.529, 2.674, -14.38], [-0.413, 6.888, -14.441], [-4.966, 7.86, -14.404], [-1.624, 4.766, -13.258], [1.996, 6.284, -13.223], [-0.574, 11.636, -13.125], [-7.198, 8.184, -13.126], [-4.157, 10.055, -13.073], [-1.924, 14.096, -13.049], [-3.893, 13.059, -12.943], [-2.697, 7.428, -12.842], [-6.549, 11.772, -12.85], [0.566, 8.97, -12.769], [-0.218, 2.4, -12.521], [2.816, 8.701, -12.32], [-1.649, 9.381, -12.234], [-4.059, 5.708, -12.104], [-0.341, 6.791, -12.015], [-5.13, 7.831, -11.314], [-5.225, 12.68, -11.181], [1.745, 10.719, -10.853], [0.23, 4.517, -10.677], [-6.634, 10.06, -10.546], [-2.768, 14.274, -10.442], [2.68, 6.813, -10.292], [-3.11, 10.484, -10.257], [-2.455, 6.675, -10.202], [-2.042, 4.343, -9.072], [-6.142, 8.048, -8.995], [-6.268, 12.216, -8.949], [-2.096, 12.415, -8.867], [2.07, 8.768, -8.862], [-2.161, 8.606, -8.684], [0.04, 0.056, -7.499], [-0.02, 4.183, -7.391], [0.035, 8.407, -7.379], [0.022, 12.515, -7.445], [-4.233, 8.313, -7.283], [-4.163, 12.506, -7.35], [0.021, 2.097, -5.927], [0.006, 6.284, -5.937], [0.02, 10.478, -5.893], [-4.171, 6.203, -5.887], [-4.196, 10.433, -5.865], [-4.188, 14.656, -5.956], [-6.262, 6.262, -4.428], [-6.262, 10.436, -4.428], [2.087, 6.262, -4.428], [-2.087, 2.087, -4.428], [-2.087, 6.262, -4.428], [-2.087, 10.436, -4.428], [-6.262, 8.349, -2.952], [2.087, 4.174, -2.952], [2.087, 8.349, -2.952], [-2.087, 4.174, -2.952], [-2.087, 8.349, -2.952], [-2.087, 12.524, -2.952], [0.0, 12.524, -1.476], [-4.174, 8.349, -1.476], [-4.174, 12.524, -1.476], [0.0, 0.0, -1.476], [0.0, 4.174, -1.476], [0.0, 8.349, -1.476], [-4.174, 6.262, 0.0], [-4.174, 10.436, 0.0], [-4.174, 14.611, 0.0], [0.0, 2.087, 0.0], [0.0, 6.262, 0.0], [0.0, 10.436, 0.0], [-2.087, 2.087, 1.476], [-2.087, 6.262, 1.476], [-2.087, 10.436, 1.476], [-2.087, 14.611, 1.476], [-6.262, 10.436, 1.476], [2.087, 6.262, 1.476], [-2.087, 4.174, 2.952], [-2.087, 8.349, 2.952], [-2.087, 12.524, 2.952], [-6.262, 8.349, 2.952], [2.087, 4.174, 2.952], [2.087, 8.349, 2.952], [0.0, 0.0, 4.428], [0.0, 4.174, 4.428], [0.0, 8.349, 4.428], [-4.174, 4.174, 4.428], [-4.174, 8.349, 4.428], [-4.174, 12.524, 4.428], [-0.036, 2.087, 5.906], [-0.041, 6.26, 5.907], [0.036, 10.425, 5.894], [-4.122, 6.254, 5.928], [-4.185, 10.452, 5.886], [-4.143, 14.616, 5.889], [-2.054, 14.665, 7.382], [-6.287, 10.455, 7.344], [2.086, 6.255, 7.283], [-2.094, 2.114, 7.441], [-2.066, 6.179, 7.514], [-2.069, 10.42, 7.321], [-6.201, 8.413, 8.826], [-2.094, 12.535, 8.785], [-2.087, 8.373, 8.86], [1.972, 4.228, 8.888], [-1.984, 4.09, 9.047], [2.122, 8.269, 8.934], [-4.181, 11.838, 10.088], [-0.051, 12.142, 10.263], [-0.074, 8.785, 10.37], [-4.155, 8.924, 10.322], [-8.18, 8.737, 10.447], [2.07, 6.216, 10.617], [0.043, 3.344, 10.839], [-0.374, 5.881, 11.816], [-5.702, 7.102, 12.5], [-4.616, 13.315, 12.225], [0.025, 10.607, 12.362], [-3.762, 15.401, 12.491], [-3.984, 8.481, 12.916], [-2.918, 5.949, 12.974], [-1.926, 9.649, 13.01], [1.536, 4.945, 12.93], [-2.05, 12.549, 13.134], [-5.488, 10.826, 13.04], [-2.164, 3.284, 13.208], [0.373, 7.903, 13.311], [-0.344, 0.49, 13.737], [0.039, 2.762, 13.83], [-0.71, 5.55, 14.294], [-6.48, 8.724, 14.206], [2.628, 7.074, 14.439], [1.714, 9.747, 14.466], [-5.142, 6.263, 14.509], [-4.461, 12.919, 14.472], [-3.922, 3.872, 14.566], [-1.935, 7.994, 14.59], [-3.234, 10.528, 14.59], [-5.65, 10.809, 15.787], [1.527, 4.913, 15.806], [-0.794, 10.083, 15.887], [-2.132, 12.601, 15.847], [-3.356, 15.062, 15.883], [0.402, 7.53, 15.889], [-2.913, 5.912, 15.917], [-4.25, 8.406, 15.974], [-0.312, 0.876, 15.988], [-1.607, 3.434, 16.014], [0.631, 2.933, 17.408], [-1.895, 7.99, 17.323], [-4.462, 12.979, 17.249], [1.476, 9.622, 17.292], [-5.245, 6.301, 17.331], [-0.64, 5.488, 17.314], [-3.17, 10.502, 17.291], [2.68, 7.124, 17.273], [0.189, 12.156, 17.338], [-6.481, 8.811, 17.389], [0.39, 7.572, 18.695], [-2.139, 12.562, 18.681], [-0.46, 0.848, 18.773], [-2.938, 5.891, 18.708], [-5.403, 10.91, 18.722], [1.664, 5.062, 18.661], [-0.873, 10.076, 18.694], [-3.384, 15.045, 18.67], [-1.698, 3.372, 18.727], [-4.168, 8.4, 18.726], [-0.658, 5.475, 20.09], [-3.14, 10.484, 20.122], [2.676, 7.142, 20.059], [0.158, 12.138, 20.095], [-6.459, 8.826, 20.104], [-1.897, 7.981, 20.132], [-4.386, 12.988, 20.096], [1.403, 9.639, 20.086], [-5.248, 6.313, 20.078], [0.6, 2.978, 20.102]]}}, {"contact_face": "(100)", "contact_strains_percent": [-4.2, -4.2], "area_angstrom2": 69.7, "formula": "In32P37Rh48Sc18", "electron_barrier_eV": -0.01, "hole_barrier_eV": 1.34, "interface_energy_J_per_m2": -0.7, "rough_electron_barriers_at_the_semiconductors_upper_and_lower_faces_from_the_field_in_its_middle_eV": [0.24, -0.26], "k_mesh": [4, 4, 1], "largest_force_eV_per_angstrom": 0.062, "relaxation_settled": true, "thickest_mixed_layer_angstrom": 2.7, "contact_atoms": 66, "contact_atoms_over_3.6_angstrom_from_the_semiconductors": 30, "structure_from_the_learned_potential": {"lattice_angstrom": [[8.349, 0.0, 0.0], [0.0, 8.349, 0.0], [2.478, 1.487, 38.2]], "species": ["Sc", "Sc", "Sc", "Sc", "Rh", "Rh", "Rh", "Rh", "Rh", "Sc", "P", "P", "P", "Rh", "Rh", "Rh", "Rh", "Rh", "Rh", "Rh", "Rh", "P", "Sc", "Sc", "In", "In", "In", "In", "P", "P", "P", "P", "In", "In", "In", "In", "P", "P", "P", "P", "In", "In", "In", "In", "P", "P", "P", "P", "In", "In", "In", "In", "P", "P", "P", "P", "In", "In", "In", "In", "P", "P", "P", "P", "In", "In", "In", "In", "P", "P", "P", "P", "In", "In", "In", "In", "P", "P", "P", "P", "In", "In", "In", "In", "Sc", "Rh", "Rh", "Rh", "Rh", "Rh", "Rh", "P", "P", "P", "P", "P", "Sc", "Sc", "Rh", "Rh", "Sc", "Sc", "Rh", "Rh", "Sc", "Rh", "Rh", "Rh", "Rh", "Rh", "Rh", "Rh", "Rh", "Rh", "Rh", "Sc", "Sc", "Sc", "Sc", "Sc", "Rh", "Rh", "Rh", "Rh", "Rh", "Rh", "Rh", "Rh", "Rh", "Rh", "Rh", "Rh", "Rh", "Rh", "Rh"], "cartesian_positions_angstrom": [[7.848, 1.641, -15.245], [2.865, 3.043, -15.242], [1.44, 6.403, -15.231], [6.452, 4.97, -15.19], [3.906, 5.574, -15.158], [0.487, 4.016, -15.185], [7.27, 7.424, -15.152], [2.026, 0.605, -15.154], [5.382, 2.434, -15.13], [4.632, 8.18, -15.031], [0.461, 8.21, -13.509], [4.622, 4.011, -13.494], [0.355, 3.967, -12.942], [2.485, 4.719, -12.85], [6.652, 0.568, -12.831], [2.538, 7.432, -12.795], [8.099, 6.153, -12.705], [1.167, 1.912, -12.725], [3.926, 1.94, -12.671], [5.339, 6.064, -12.676], [6.629, 3.266, -12.658], [4.583, 8.116, -12.213], [4.224, 4.454, -10.846], [0.016, 0.279, -10.868], [1.567, 6.052, -10.582], [5.691, 1.862, -10.478], [6.772, 6.064, -10.383], [2.477, 2.015, -10.388], [2.005, 8.228, -8.959], [6.179, 4.025, -8.895], [2.172, 4.155, -8.886], [6.358, 8.249, -8.904], [4.189, 4.195, -7.276], [4.168, 8.324, -7.491], [0.001, 4.162, -7.441], [0.03, 8.369, -7.315], [4.176, 6.308, -5.908], [4.17, 2.038, -5.946], [-0.001, 6.235, -5.936], [0.006, 2.118, -5.909], [6.262, 2.087, -4.428], [6.262, 6.262, -4.428], [2.087, 2.087, -4.428], [2.087, 6.262, -4.428], [6.262, 4.174, -2.952], [6.262, 0.0, -2.952], [2.087, 4.174, -2.952], [2.087, 0.0, -2.952], [0.0, 8.349, -1.476], [0.0, 4.174, -1.476], [4.174, 8.349, -1.476], [4.174, 4.174, -1.476], [0.0, 2.087, 0.0], [0.0, 6.262, 0.0], [4.174, 2.087, 0.0], [4.174, 6.262, 0.0], [2.087, 6.262, 1.476], [2.087, 2.087, 1.476], [6.262, 6.262, 1.476], [6.262, 2.087, 1.476], [2.087, 0.0, 2.952], [2.087, 4.174, 2.952], [6.262, 0.0, 2.952], [6.262, 4.174, 2.952], [4.174, 4.174, 4.428], [4.174, 8.349, 4.428], [0.0, 4.174, 4.428], [0.0, 0.0, 4.428], [4.112, 6.243, 5.903], [4.266, 2.106, 5.888], [-0.133, 6.234, 5.909], [0.099, 2.113, 5.951], [6.338, 2.213, 7.382], [6.14, 6.271, 7.436], [2.243, 2.179, 7.418], [1.982, 6.178, 7.295], [6.207, 0.104, 8.79], [2.04, -0.03, 8.71], [6.184, 4.219, 8.962], [2.423, 4.093, 9.221], [0.025, 4.392, 10.2], [-0.017, 8.138, 10.182], [2.848, 6.551, 10.42], [4.981, 8.476, 11.014], [4.758, 4.085, 11.212], [2.044, 3.21, 11.804], [0.601, 6.283, 12.021], [2.5, 0.201, 12.283], [7.154, 8.461, 12.587], [4.514, 6.333, 12.586], [7.716, 3.792, 12.787], [6.032, 2.212, 12.765], [3.682, 2.019, 12.749], [0.596, 1.547, 12.797], [6.793, 5.968, 12.823], [2.44, 5.177, 12.85], [3.743, 8.044, 14.751], [1.939, 3.065, 14.78], [4.594, 2.21, 14.814], [1.188, 0.49, 14.801], [5.65, 4.561, 14.852], [0.445, 6.211, 14.844], [6.286, 7.103, 14.842], [3.04, 5.479, 14.958], [7.15, 1.429, 15.039], [7.156, 5.47, 16.907], [3.797, 3.806, 16.883], [0.453, 2.182, 16.942], [5.431, 0.49, 16.869], [2.124, 7.178, 16.847], [6.301, 3.007, 16.976], [2.927, 1.34, 16.796], [7.954, 7.981, 16.863], [4.662, 6.328, 16.893], [1.284, 4.652, 16.898], [5.452, 4.659, 18.968], [2.122, 2.986, 18.959], [7.127, 1.302, 18.959], [3.795, 8.009, 18.913], [0.456, 6.367, 18.943], [7.972, 3.837, 18.934], [4.611, 2.148, 18.927], [1.291, 0.49, 18.918], [6.304, 7.173, 18.935], [2.957, 5.501, 18.916], [7.135, 5.501, 20.964], [3.76, 3.81, 20.952], [0.425, 2.159, 21.017], [5.487, 0.479, 21.001], [2.147, 7.189, 20.949], [6.292, 2.963, 21.007], [2.961, 1.32, 20.951], [7.978, 8.024, 21.026], [4.641, 6.314, 20.936], [1.26, 4.698, 20.956]]}, "structure_relaxed_in_r2scan": {"lattice_angstrom": [[8.349, 0.0, 0.0], [0.0, 8.349, 0.0], [2.417, 1.512, 38.255]], "species": ["Sc", "Sc", "Sc", "Sc", "Rh", "Rh", "Rh", "Rh", "Rh", "Sc", "P", "P", "P", "Rh", "Rh", "Rh", "Rh", "Rh", "Rh", "Rh", "Rh", "P", "Sc", "Sc", "In", "In", "In", "In", "P", "P", "P", "P", "In", "In", "In", "In", "P", "P", "P", "P", "In", "In", "In", "In", "P", "P", "P", "P", "In", "In", "In", "In", "P", "P", "P", "P", "In", "In", "In", "In", "P", "P", "P", "P", "In", "In", "In", "In", "P", "P", "P", "P", "In", "In", "In", "In", "P", "P", "P", "P", "In", "In", "In", "In", "Sc", "Rh", "Rh", "Rh", "Rh", "Rh", "Rh", "P", "P", "P", "P", "P", "Sc", "Sc", "Rh", "Rh", "Sc", "Sc", "Rh", "Rh", "Sc", "Rh", "Rh", "Rh", "Rh", "Rh", "Rh", "Rh", "Rh", "Rh", "Rh", "Sc", "Sc", "Sc", "Sc", "Sc", "Rh", "Rh", "Rh", "Rh", "Rh", "Rh", "Rh", "Rh", "Rh", "Rh", "Rh", "Rh", "Rh", "Rh", "Rh"], "cartesian_positions_angstrom": [[7.861, 1.644, -15.299], [2.93, 2.973, -15.277], [1.48, 6.354, -15.244], [6.56, 4.965, -15.178], [3.951, 5.53, -15.209], [0.592, 3.948, -15.353], [7.326, 7.425, -15.186], [2.04, 0.578, -15.208], [5.426, 2.416, -15.133], [4.67, 8.137, -15.16], [0.487, 8.231, -13.567], [4.649, 4.03, -13.553], [0.305, 4.044, -13.153], [2.487, 4.691, -12.873], [6.669, 0.573, -12.89], [2.53, 7.455, -12.804], [8.124, 6.235, -12.613], [1.121, 1.952, -12.755], [3.957, 2.03, -12.526], [5.31, 6.079, -12.665], [6.616, 3.324, -12.636], [4.584, 8.182, -12.376], [4.254, 4.41, -10.871], [0.047, 0.243, -10.899], [1.612, 6.033, -10.608], [5.836, 1.899, -10.494], [6.734, 6.08, -10.368], [2.39, 2.048, -10.394], [2.002, 8.231, -8.952], [6.15, 4.055, -8.853], [2.147, 4.168, -8.871], [6.353, 8.27, -8.892], [4.156, 4.205, -7.257], [4.158, 8.33, -7.502], [-0.018, 4.156, -7.444], [0.028, 8.368, -7.314], [4.171, 6.325, -5.893], [4.165, 2.035, -5.93], [-0.003, 6.23, -5.923], [0.003, 2.117, -5.898], [6.262, 2.087, -4.428], [6.262, 6.262, -4.428], [2.087, 2.087, -4.428], [2.087, 6.262, -4.428], [6.262, 4.174, -2.952], [6.262, 0.0, -2.952], [2.087, 4.174, -2.952], [2.087, 0.0, -2.952], [0.0, 8.349, -1.476], [0.0, 4.174, -1.476], [4.174, 8.349, -1.476], [4.174, 4.174, -1.476], [0.0, 2.087, 0.0], [0.0, 6.262, 0.0], [4.174, 2.087, 0.0], [4.174, 6.262, 0.0], [2.087, 6.262, 1.476], [2.087, 2.087, 1.476], [6.262, 6.262, 1.476], [6.262, 2.087, 1.476], [2.087, 0.0, 2.952], [2.087, 4.174, 2.952], [6.262, 0.0, 2.952], [6.262, 4.174, 2.952], [4.174, 4.174, 4.428], [4.174, 8.349, 4.428], [0.0, 4.174, 4.428], [0.0, 0.0, 4.428], [4.121, 6.244, 5.901], [4.28, 2.11, 5.881], [-0.115, 6.237, 5.901], [0.122, 2.112, 5.937], [6.365, 2.221, 7.381], [6.158, 6.265, 7.446], [2.263, 2.175, 7.429], [1.991, 6.15, 7.324], [6.213, 0.106, 8.77], [2.066, -0.029, 8.714], [6.233, 4.217, 8.967], [2.417, 4.122, 9.185], [0.042, 4.485, 10.285], [-0.007, 8.175, 10.188], [2.846, 6.55, 10.457], [4.972, 8.463, 10.989], [4.734, 4.086, 11.186], [2.052, 3.196, 11.825], [0.609, 6.409, 12.1], [2.52, 0.242, 12.238], [7.092, 8.501, 12.592], [4.519, 6.335, 12.594], [7.739, 3.843, 12.864], [6.028, 2.287, 12.776], [3.704, 2.04, 12.749], [0.549, 1.568, 12.754], [6.784, 6.026, 12.816], [2.414, 5.191, 12.841], [3.713, 8.056, 14.691], [1.911, 3.023, 14.746], [4.597, 2.209, 14.814], [1.147, 0.395, 14.699], [5.618, 4.591, 14.841], [0.405, 6.142, 14.88], [6.274, 7.128, 14.841], [3.024, 5.461, 14.947], [7.158, 1.424, 15.015], [7.137, 5.449, 16.913], [3.77, 3.788, 16.875], [0.442, 2.176, 16.925], [5.422, 0.475, 16.852], [2.11, 7.168, 16.832], [6.302, 2.991, 16.95], [2.898, 1.316, 16.757], [7.945, 7.976, 16.869], [4.646, 6.314, 16.874], [1.251, 4.629, 16.898], [5.446, 4.644, 18.946], [2.116, 2.971, 18.944], [7.127, 1.284, 18.962], [3.78, 8.003, 18.889], [0.443, 6.356, 18.943], [7.965, 3.82, 18.942], [4.61, 2.13, 18.903], [1.283, 0.471, 18.908], [6.288, 7.167, 18.925], [2.95, 5.498, 18.897], [7.132, 5.493, 20.967], [3.76, 3.783, 20.909], [0.421, 2.158, 21.009], [5.458, 0.461, 21.001], [2.143, 7.193, 20.956], [6.282, 2.963, 20.998], [2.95, 1.31, 20.93], [7.98, 8.002, 21.038], [4.65, 6.302, 20.922], [1.245, 4.701, 20.953]]}}], "notes_on_the_results": {"notes": ["in cells 1 and 2 the two interfaces together are rich in the semiconductor's anions, as the search could choose among a face's endings and add atoms; a real contact with fewer to draw on could have another barrier", "at electron barriers under 0.09 eV the Fermi level is inside r²SCAN's own conduction band, whose electrons may hold the barrier up", "in all of its cells the two crystals have mixed, so the interface isn't abrupt: the barrier there is that of the mixed layer found, and not of the contact's own crystal and face, and the interface energy includes the heat of that reaction, as far as this thin cell and short search let it go", "the search could add or remove atoms at the chemical potentials given, as if from a reservoir, and the interface energy includes what that gained; had the two crystals been their only source, with pure elements left over, the same cells would give −0.04 J/m², or less if those elements reacted in turn"]}, "run_times": ["structure search with the learned potential PET-MAD, 2 runs (135 to 193 atoms): 723 to 1,234 s each on 16 vCPUs (AMD EPYC).", "r²SCAN relaxation in our DFT code, 2 runs (135 to 193 atoms): 195 to 393 s each on 16 vCPUs (AMD EPYC).", "r²SCAN single point in our DFT code (193 atoms): 308 s on 60 vCPUs (AMD EPYC).", "r²SCAN single point in our DFT code (135 atoms): 256 s on 16 vCPUs (AMD EPYC)."]}